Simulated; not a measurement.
{"formula": "Hg3In2S6", "space_group": "R3", "property": "spin–orbit splittings at the band edges", "method": {"name": "r²SCAN with spin–orbit coupling", "program": "dft", "known_error": "In our tests on 11 semiconductors with no atom heavier than tellurium, r²SCAN's split-off energies were typically 5% under the measured ones (in Carrier and Wei, arXiv:cond-mat/0403409), while its gaps are usually too narrow, and its spin splittings have had only one test against measurement (Sakano et al., arXiv:1205.3005)."}, "notes": ["The bands, and so the gap, were made self-consistent with spin–orbit coupling, with no atom moved.", "Coordinates of k are in the reciprocal axes of the conventional cell.", "The remaining notes are on the crystal's structure and ground state.", "Without spin–orbit coupling, a narrow gap in r²SCAN+rVV10 of a compound of Sb, Te, Hg or Tl can be too wide as well as too narrow."], "structure": {"cell": {"a": 7.04, "c": 19.76}, "sites": [["Hg", "9b", 0.0015, 0.2987, 0], ["In", "3a", 0, 0, 0.1669], ["In", "3a", 0, 0, 0.4985], ["S", "3a", 0, 0, 0.2916], ["S", "3a", 0, 0, 0.6238], ["S", "3a", 0, 0, 0.9342], ["S", "9b", 0.0013, 0.3271, 0.7939]], "relaxed_in": "r²SCAN+rVV10", "starting_structure": "a calculated one, made by putting other elements into a structure from the Materials Project or the Crystallography Open Database and relaxing it with the learned potential PET-OMat"}, "values": {"r²SCAN_gap_without_the_coupling_eV": 0.96, "r²SCAN_gap_with_the_coupling_eV": 0.92, "valence_top_at": "near k = (0.01, 0, 0.04)", "conduction_bottom_at": "Γ", "valence_spin_splitting_meV": 5, "valence_spin_splitting_coefficient_α_eV_Å": 0.21, "conduction_spin_splitting_meV": 0, "conduction_spin_splitting_coefficient_α_eV_Å": "under 0.05"}, "ground_state": {"method": "r²SCAN+rVV10", "program": "dft", "energy_above_hull_meV_per_atom": 66, "magnetic_order": "none"}, "notes_on_the_results": {"notes": ["Without the coupling, the valence edge at Γ has three levels within 288 meV. With it, the second pair of levels there lies 38 meV lower than the first, and the third 316 meV lower. The closest fit to one threefold level has a split-off energy of 65 meV. That doesn't count as a value, since unrelated levels can fit an energy so far under their spread by chance.", "Without the coupling, the conduction edge isn't a threefold level that lies clear of the other bands, so it gets no split-off energy.", "Spins at the valence edge: the band's two branches lie 5.0 meV apart. The edge lies 0.017 Å⁻¹ from Γ, where time reversal makes them meet, and 1.2 meV higher than the band there. Near Γ they part by 2αk, with a linear coefficient α of 0.21 eV Å across [0 0 1] and 0.09 along it. The spins keep mostly to one axis, along [0 0 1]. Their component along it makes up 100% of their squared length, with each direction of k weighted by its splitting squared. But the spin–orbit field that splits the branches keeps less to one axis than the spins do, since they follow it more fully along some axes than along others. The field's share, which is the largest α² over the sum of α² along α's three principal axes, is 46%, and counts as the overall share. Rashba's pattern makes up 0% of the spins' squared length, with the same weights.", "Spins at the conduction edge: the band's two branches lie within 1 meV of each other. Near Γ they have no splitting that is linear in k, or one with a coefficient under 0.05 eV Å. The fit gives about 0.032, which is too small to be resolved here."]}, "run_times": {"this_property": ["r²SCAN single point, 2 runs (11 atoms): 13 s (50 k-points) and 26 s (162 k-points) on 4 vCPUs (Intel Xeon).", "r²SCAN single point with band energies (11 atoms, 98 k-points, bands at 88 k-points): 23 s on 16 vCPUs (Intel Xeon).", "r²SCAN single point with band energies (11 atoms, 98 k-points, bands at 7 k-points): 21 s on 4 vCPUs (Intel Xeon).", "r²SCAN+SOC single point with band energies (11 atoms, 4×4×4 k-mesh, with a search for the band edges over many further k-points): 33 s on 16 vCPUs (Intel Xeon).", "Together these used 19 vCPU-minutes."]}}